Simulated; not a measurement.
{"formula": "CsCrP2Se6S", "space_group": "C2", "property": "electric field gradients and quadrupole couplings", "method": {"name": "r²SCAN+rVV10", "program": "dft", "known_error": "In our tests on 74 crystals, none a known magnet or with a U, 83 quadrupole couplings lay typically 10% from the measured ones, but small ones can be far off, and in four salts with nearly degenerate d orbitals Fe's Mössbauer splittings were mostly 1.6 to 3 times too large."}, "notes": ["The gradients are for atoms at rest. Vzz is the tensor's principal value of largest size. A coupling is the size of eQVzz/h, for the isotope's tabulated quadrupole moment Q (Stone, IAEA, INDC(NDS)-0833, 2021). A site's number counts its element's sites in the structure's order.", "The gradients are those of the magnetic state, whose order, uneven filling of the orbitals or slight distortion can give a site a gradient or an asymmetry that the structure's symmetry forbids. Where it makes a site's atoms differ, the largest is given. An NQR line leaves out the hyperfine field of that order, which would split it.", "The remaining notes are on the crystal's structure and ground state.", "Without a U, the gap in r²SCAN+rVV10 of a compound with moments on an open d shell can be several times too narrow.", "r²SCAN+rVV10 can choose the wrong magnetic order, or give one to a crystal that really has none."], "values": {"sites": {"Cs": {"Vzz_1e21_V_per_m2": 6.98, "asymmetry": 0.57, "isotope": "133Cs", "quadrupole_coupling_size_MHz": 0.579, "highest_NQR_line_MHz": 0.12}, "Cr": {"Vzz_1e21_V_per_m2": -0.52, "asymmetry": 0.05, "isotope": "53Cr", "quadrupole_coupling_size_MHz": 1.89, "highest_NQR_line_MHz": 0.945}, "P": {"Vzz_1e21_V_per_m2": 3.28, "asymmetry": 0.16}, "Se1": {"Vzz_1e21_V_per_m2": 45.5, "asymmetry": 0.42}, "Se2": {"Vzz_1e21_V_per_m2": 43.3, "asymmetry": 0.42}, "Se3": {"Vzz_1e21_V_per_m2": 45.1, "asymmetry": 0.5}, "S": {"Vzz_1e21_V_per_m2": -20.2, "asymmetry": 0.67, "Vzz_axis": "at 89° to its shortest bond (to P)", "isotope": "33S", "quadrupole_coupling_size_MHz": 33.9, "highest_NQR_line_MHz": 18.1}}}, "structure": {"cell": {"a": 8.962, "b": 10.135, "c": 6.791, "beta": 98.37}, "sites": [["Cs", "2a", 0, 0, 0], ["Cr", "2b", 0, 0.5689, 0.5], ["P", "4c", 0.1958, 0.2203, 0.5734], ["Se", "4c", 0.1394, 0.3965, 0.7304], ["Se", "4c", 0.1589, 0.5917, 0.223], ["Se", "4c", 0.1836, 0.7389, 0.6823], ["S", "2b", 0, 0.0968, 0.5]], "relaxed_in": "r²SCAN+rVV10", "starting_structure": "a calculated one from the Open Quantum Materials Database"}, "ground_state": {"method": "r²SCAN+rVV10", "program": "dft", "energy_above_hull_meV_per_atom": 4, "magnetic_order": "antiferromagnetic"}, "notes_on_the_results": {"notes": ["By Löwdin's projections, S's p orbital along the axis of Vzz holds 1.78 electrons, and the two across it 1.28 each on average. These counts move charge from anions to cations, so they compare only between sites with like neighbours, and to about 0.03 electron. In our tests such counts followed large changes of a gradient, but not always those of about 10%."]}, "run_times": {"this_property": ["r²SCAN+rVV10 single point with electric field gradients (22 atoms, 72 k-points, spin-polarised): 61 s on 16 vCPUs (AMD EPYC).", "r²SCAN+rVV10 single point (22 atoms, 72 k-points, spin-polarised): 2.8 min on 16 vCPUs (Intel Xeon).", "Together these used 60 vCPU-minutes."]}}